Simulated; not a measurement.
{"material": "amorphous Hf₀.₇Ga₀.₃O₁.₈₅ on SiGe₃", "family": "amorphous insulators on silicon, germanium and other cubic channels", "design": {"channel": "SiGe3", "host": "Hf", "guest": "Ga", "share": 0.3, "nitrogen": 0}, "what": "one periodic stack of amorphous Hf₀.₇Ga₀.₃O₁.₈₅ and SiGe₃(001), with two interfaces", "formula": "Ga14Hf32Ge64O101Si24", "method": "A stack is periodic, with two abrupt interfaces on SiGe₃(001), and has no native oxide, interlayer, hydrogen or fixed charge. The insulator has just enough extra anions to take the electrons of the faces' cut bonds. The channel is an unstrained, ordered cell of eight atoms, and not a random alloy. The insulator was melted and quenched between the faces by the learned potential PET-MAD, with every mass set to 25 u, under restraints that keep the channel whole, its back bonds free of anions, the anions apart and the film unpolarised. Then r²SCAN relaxed it for up to about eight steps at one k-point, with the channel's inner planes held, and lined up the two sides by the potentials at their atoms. The insulator's edges are medians over 6 cells of the glass alone, which PET-MAD quenched and r²SCAN relaxed. They are from PBE0 with 1/ε∞ of exact exchange, in one snapshot of PET-MAD's zero-point and 300 K vibrations. The channel's edges are HSE06's at r²SCAN's lattice, with the valence edge raised as spin–orbit coupling raises r²SCAN's. The code is our DFT code, but for the channel's lattice and spin–orbit shift and the glass's ε∞, which are VASP's.", "check_against_measurements": {"summary": "This method failed its check, against internal photoemission from one group on 12 channels and photoemission from seven groups on silicon. Between channels, a change in the insulator's conduction edge over the channel's valence edge was 0.68 eV off (root mean square), where 0.5 was allowed and predicting no change gives 0.70. A change of insulator was 0.69 eV off for electrons, against 0.64, and 0.87 for holes, against 0.92. Without silica, both were about twice as far off as predicting no change. Against internal photoemission, the conduction edges of insulators other than silica lay 0.5 eV too low on silicon, on average, and 0.5 eV too high on germanium. Barriers for holes were 0.7 eV too high on average, and Al₂O₃'s and HfO₂'s on silicon 0.9 to 2.3 eV too high. Nine of the alloy channels weren't compared, SiGe among them. The channel's gap, which the barrier for electrons subtracts, is unchecked, as are the density, the permittivity and the bonds.", "properties": {}}, "caveats": ["The potential feels no long-range field, and it sets where the ions near the interface end up, and so the interface's dipole. Melting eight pairs again in r²SCAN moved their mean barriers by up to 0.7 eV, and the standard errors leave that out.", "A stack has a gap if r²SCAN gives it over 0.3 eV at its one k-point. The others are averaged in, and the mean is unsound if they are the majority.", "By our own rule, a cell is partly crystallised if its cations' strongest Bragg peak is over half a perfect crystal's. Glassy ones have 0.15 to 0.4 of it, and some lie between.", "The hybrid's gaps of these glasses can miss those of real films by about 2 eV either way. Silica's is 9.9 eV against a measured 8.9 (Afanas'ev and Stesmans, 2000)."], "this_stack": {"electron_barrier_ev": 2.089, "hole_barrier_ev": 3.061, "r2scan_gap_at_one_k_point_ev": 1.061}, "mean_of_all_stacks": {"electron_barrier_ev": 1.971, "hole_barrier_ev": 3.18, "percent_with_a_gap": 90.0}, "partly_crystallised": false, "strongest_bragg_peak_of_the_cations": 0.224, "mean_atom_of_the_channel_faces": {"bonds_to_insulator_anions": 2.0, "bonds_to_insulator_cations": 0.0, "bonds_along_the_face": 0.0, "share_with_under_four_bonds": 0.0}, "largest_force_left_ev_angstrom": 0.098, "quench_ps": 13.8, "structure_from_learned_potential": {"lattice_angstrom": [[11.229, 0.0, 0.0], [0.0, 11.229, 0.0], [0.0, 0.0, 31.973]], "sites_fractional": [["Ge", 0.0164, 0.0081, 0.4274], ["Ge", 0.2196, 0.2349, 0.4346], ["Ge", 0.9826, 0.4996, 0.438], ["Ge", 0.2775, 0.7554, 0.4377], ["Ge", 0.4766, 0.9791, 0.4403], ["Ge", 0.7698, 0.2931, 0.4559], ["Ge", 0.5249, 0.5187, 0.4329], ["Ge", 0.7291, 0.738, 0.4428], ["Ge", 0.3741, 0.1234, 0.3955], ["Ge", 0.3788, 0.6218, 0.3907], ["Ge", 0.8582, 0.1352, 0.4009], ["Ge", 0.8652, 0.6302, 0.3945], ["Si", 0.1211, 0.3865, 0.3941], ["Si", 0.1413, 0.8721, 0.3914], ["Si", 0.6434, 0.3766, 0.3971], ["Si", 0.6271, 0.8811, 0.3974], ["Si", 0.2543, 0.0011, 0.3499], ["Si", 0.2492, 0.4992, 0.3508], ["Si", 0.7485, 0.0029, 0.3539], ["Si", 0.751, 0.4997, 0.3509], ["Ge", 0.9947, 0.2521, 0.3537], ["Ge", 0.0024, 0.7519, 0.3523], ["Ge", 0.5067, 0.2548, 0.3545], ["Ge", 0.5063, 0.7554, 0.3514], ["Ge", 0.1264, 0.1236, 0.3073], ["Ge", 0.3736, 0.3764, 0.3073], ["Ge", 0.1264, 0.6236, 0.3073], ["Ge", 0.3736, 0.8764, 0.3073], ["Ge", 0.6264, 0.1236, 0.3073], ["Ge", 0.8736, 0.3764, 0.3073], ["Ge", 0.6264, 0.6236, 0.3073], ["Ge", 0.8736, 0.8764, 0.3073], ["Ge", 0.0014, 0.9986, 0.2624], ["Ge", 0.2486, 0.2514, 0.2624], ["Ge", 0.0014, 0.4986, 0.2624], ["Ge", 0.2486, 0.7514, 0.2624], ["Ge", 0.5014, 0.9986, 0.2624], ["Ge", 0.7486, 0.2514, 0.2624], ["Ge", 0.5014, 0.4986, 0.2624], ["Ge", 0.7486, 0.7514, 0.2624], ["Ge", 0.3736, 0.1236, 0.2185], ["Ge", 0.3736, 0.6236, 0.2185], ["Ge", 0.8736, 0.1236, 0.2185], ["Ge", 0.8736, 0.6236, 0.2185], ["Si", 0.1264, 0.3764, 0.2185], ["Si", 0.1264, 0.8764, 0.2185], ["Si", 0.6264, 0.3764, 0.2185], ["Si", 0.6264, 0.8764, 0.2185], ["Si", 0.2486, 0.9986, 0.1756], ["Si", 0.2486, 0.4986, 0.1756], ["Si", 0.7486, 0.9986, 0.1756], ["Si", 0.7486, 0.4986, 0.1756], ["Ge", 0.0014, 0.2514, 0.1756], ["Ge", 0.0014, 0.7514, 0.1756], ["Ge", 0.5014, 0.2514, 0.1756], ["Ge", 0.5014, 0.7514, 0.1756], ["Ge", 0.1264, 0.1236, 0.1317], ["Ge", 0.3736, 0.3764, 0.1317], ["Ge", 0.1264, 0.6236, 0.1317], ["Ge", 0.3736, 0.8764, 0.1317], ["Ge", 0.6264, 0.1236, 0.1317], ["Ge", 0.8736, 0.3764, 0.1317], ["Ge", 0.6264, 0.6236, 0.1317], ["Ge", 0.8736, 0.8764, 0.1317], ["Ge", 0.9965, 0.9998, 0.086], ["Ge", 0.2533, 0.2529, 0.0854], ["Ge", 0.9998, 0.498, 0.085], ["Ge", 0.2497, 0.7538, 0.0871], ["Ge", 0.502, 0.9944, 0.0847], ["Ge", 0.7502, 0.2518, 0.0861], ["Ge", 0.4989, 0.4978, 0.0862], ["Ge", 0.7534, 0.7487, 0.0832], ["Ge", 0.375, 0.1208, 0.0409], ["Ge", 0.379, 0.6328, 0.0434], ["Ge", 0.8707, 0.1246, 0.0406], ["Ge", 0.8721, 0.6121, 0.0366], ["Si", 0.1334, 0.3833, 0.0418], ["Si", 0.1198, 0.8717, 0.0442], ["Si", 0.6216, 0.3706, 0.043], ["Si", 0.6302, 0.8758, 0.0386], ["Si", 0.2242, 0.011, 0.0045], ["Si", 0.239, 0.5324, 0.002], ["Si", 0.7331, 0.017, 0.9962], ["Si", 0.7211, 0.4993, 0.9973], ["Ge", 0.0268, 0.2329, 0.0002], ["Ge", 0.0219, 0.7309, 0.9947], ["Ge", 0.5257, 0.224, 0.9958], ["Ge", 0.527, 0.7237, 0.9939], ["O", 0.7841, 0.2502, 0.597], ["O", 0.3538, 0.3041, 0.8545], ["O", 0.9409, 0.36, 0.8766], ["O", 0.72, 0.7209, 0.8235], ["O", 0.5778, 0.043, 0.8124], ["Hf", 0.6343, 0.3373, 0.7272], ["O", 0.2559, 0.6641, 0.4811], ["O", 0.0341, 0.668, 0.8565], ["O", 0.1082, 0.3408, 0.8102], ["O", 0.1655, 0.0259, 0.5365], ["O", 0.0118, 0.5346, 0.7827], ["Hf", 0.504, 0.0631, 0.5488], ["O", 0.3104, 0.6516, 0.7104], ["Hf", 0.1972, 0.9612, 0.7538], ["O", 0.7172, 0.5232, 0.7313], ["O", 0.9024, 0.4658, 0.6638], ["Hf", 0.5975, 0.6208, 0.6944], ["O", 0.1409, 0.7954, 0.5381], ["O", 0.5043, 0.6455, 0.6431], ["Hf", 0.6569, 0.5802, 0.7923], ["O", 0.5165, 0.8491, 0.8551], ["O", 0.1271, 0.8953, 0.7018], ["O", 0.8343, 0.9566, 0.6302], ["Hf", 0.2129, 0.2394, 0.632], ["Ga", 0.0918, 0.3091, 0.8975], ["O", 0.9818, 0.8899, 0.8107], ["Hf", 0.5197, 0.5164, 0.5355], ["O", 0.1111, 0.5532, 0.5662], ["O", 0.0054, 0.7841, 0.9415], ["O", 0.2738, 0.9602, 0.9605], ["O", 0.4997, 0.4548, 0.698], ["O", 0.8061, 0.9481, 0.9606], ["O", 0.8916, 0.9754, 0.7135], ["Hf", 0.4157, 0.9844, 0.8271], ["O", 0.7303, 0.1802, 0.7496], ["Ga", 0.4884, 0.2921, 0.607], ["O", 0.9776, 0.1707, 0.6888], ["Ga", 0.7449, 0.6939, 0.5465], ["O", 0.5152, 0.0443, 0.4879], ["O", 0.0724, 0.348, 0.6362], ["O", 0.4409, 0.5035, 0.8836], ["Ga", 0.7498, 0.3733, 0.5581], ["Hf", 0.3145, 0.4668, 0.6828], ["O", 0.904, 0.379, 0.4618], ["O", 0.5583, 0.9115, 0.6336], ["O", 0.2726, 0.7033, 0.8894], ["O", 0.3116, 0.3392, 0.7742], ["O", 0.4812, 0.4503, 0.4796], ["Hf", 0.4409, 0.0109, 0.6701], ["Ga", 0.3068, 0.325, 0.5372], ["O", 0.7252, 0.7623, 0.6848], ["Hf", 0.3578, 0.7006, 0.7685], ["O", 0.1767, 0.773, 0.7737], ["O", 0.0079, 0.5863, 0.4839], ["Hf", 0.2142, 0.9242, 0.5837], ["Hf", 0.9225, 0.3763, 0.8121], ["O", 0.6679, 0.0483, 0.5623], ["O", 0.228, 0.2826, 0.4881], ["O", 0.4908, 0.7412, 0.9409], ["Hf", 0.1129, 0.6189, 0.9073], ["O", 0.6091, 0.6392, 0.4551], ["O", 0.8942, 0.1849, 0.8132], ["O", 0.5855, 0.4002, 0.5812], ["O", 0.906, 0.6828, 0.5569], ["O", 0.1543, 0.6371, 0.9794], ["Ga", 0.2323, 0.2335, 0.8217], ["O", 0.558, 0.4219, 0.7871], ["O", 0.9734, 0.549, 0.9369], ["Hf", 0.4639, 0.7779, 0.6054], ["O", 0.9788, 0.1264, 0.6147], ["Hf", 0.4399, 0.6911, 0.8849], ["Hf", 0.9741, 0.8144, 0.517], ["Ga", 0.9096, 0.9064, 0.9202], ["Ga", 0.346, 0.208, 0.7386], ["Ga", 0.6204, 0.0607, 0.7553], ["O", 0.9158, 0.3411, 0.7479], ["O", 0.3063, 0.0571, 0.7146], ["O", 0.9249, 0.168, 0.527], ["Ga", 0.8119, 0.8393, 0.7298], ["O", 0.1799, 0.265, 0.5671], ["O", 0.1793, 0.4515, 0.8957], ["O", 0.2252, 0.0665, 0.6254], ["O", 0.9025, 0.4359, 0.5731], ["O", 0.8249, 0.9479, 0.8696], ["O", 0.6614, 0.765, 0.5877], ["Ga", 0.7111, 0.8541, 0.6351], ["O", 0.0323, 0.0005, 0.9001], ["O", 0.6339, 0.6071, 0.9843], ["O", 0.6993, 0.5414, 0.5343], ["O", 0.4791, 0.6298, 0.8194], ["O", 0.3473, 0.8588, 0.6565], ["O", 0.3178, 0.4702, 0.9668], ["O", 0.9029, 0.7079, 0.747], ["Ga", 0.1673, 0.4484, 0.7723], ["Hf", 0.8402, 0.081, 0.5741], ["Hf", 0.888, 0.2855, 0.6475], ["O", 0.2794, 0.5544, 0.7951], ["O", 0.9144, 0.9348, 0.5507], ["O", 0.339, 0.4788, 0.545], ["Hf", 0.1977, 0.0623, 0.9159], ["O", 0.0661, 0.0742, 0.7741], ["O", 0.4503, 0.6756, 0.5492], ["Hf", 0.0223, 0.7229, 0.7991], ["O", 0.5357, 0.685, 0.746], ["O", 0.5566, 0.979, 0.713], ["O", 0.7824, 0.7681, 0.4941], ["O", 0.9918, 0.2838, 0.9482], ["O", 0.0316, 0.6507, 0.6727], ["Hf", 0.4121, 0.4481, 0.8204], ["O", 0.2774, 0.7438, 0.5982], ["O", 0.363, 0.8815, 0.7798], ["O", 0.7805, 0.4763, 0.8159], ["O", 0.3485, 0.3647, 0.6248], ["O", 0.3735, 0.8693, 0.4567], ["O", 0.2184, 0.5629, 0.6421], ["O", 0.5087, 0.2099, 0.7337], ["O", 0.7565, 0.4165, 0.958], ["O", 0.4334, 0.2295, 0.552], ["O", 0.4804, 0.1456, 0.6299], ["Hf", 0.0942, 0.1712, 0.521], ["O", 0.2724, 0.2891, 0.6924], ["Hf", 0.9822, 0.0463, 0.8382], ["O", 0.0897, 0.8639, 0.6258], ["Hf", 0.1976, 0.7511, 0.664], ["O", 0.1066, 0.1261, 0.4541], ["Hf", 0.6899, 0.8879, 0.8325], ["O", 0.3042, 0.1068, 0.7933], ["O", 0.7289, 0.9197, 0.772], ["O", 0.12, 0.1645, 0.8602], ["O", 0.3962, 0.9329, 0.569], ["O", 0.4779, 0.2776, 0.9472], ["Ga", 0.9678, 0.5389, 0.5366], ["Hf", 0.9566, 0.5408, 0.7192], ["O", 0.7108, 0.2999, 0.5062], ["Hf", 0.355, 0.3691, 0.9173], ["Hf", 0.0472, 0.5206, 0.626], ["Ga", 0.8936, 0.4152, 0.9294], ["O", 0.7321, 0.3027, 0.6784], ["O", 0.2284, 0.2362, 0.9254], ["O", 0.3122, 0.0089, 0.8749], ["O", 0.1364, 0.4763, 0.7168], ["Hf", 0.9092, 0.1556, 0.7467], ["O", 0.6361, 0.1141, 0.9798], ["O", 0.1205, 0.1047, 0.985], ["Hf", 0.2549, 0.6472, 0.5434], ["Hf", 0.9924, 0.9934, 0.6596], ["O", 0.972, 0.8989, 0.4625]]}, "structure_after_r2scan": {"lattice_angstrom": [[11.229, 0.0, 0.0], [0.0, 11.229, 0.0], [0.0, 0.0, 31.973]], "sites_fractional": [["Ge", 0.0142, 0.0075, 0.4267], ["Ge", 0.2179, 0.2348, 0.4335], ["Ge", 0.9811, 0.4989, 0.4375], ["Ge", 0.275, 0.7565, 0.438], ["Ge", 0.4735, 0.9783, 0.4418], ["Ge", 0.7714, 0.2963, 0.4552], ["Ge", 0.5218, 0.5198, 0.4328], ["Ge", 0.7246, 0.7364, 0.4429], ["Ge", 0.3727, 0.1222, 0.3964], ["Ge", 0.3756, 0.623, 0.3912], ["Ge", 0.8571, 0.1345, 0.4017], ["Ge", 0.8631, 0.6301, 0.3949], ["Si", 0.1208, 0.3863, 0.3939], ["Si", 0.1397, 0.8728, 0.392], ["Si", 0.642, 0.3805, 0.3974], ["Si", 0.6246, 0.8821, 0.3986], ["Si", 0.2538, 0.0, 0.3498], ["Si", 0.2492, 0.4993, 0.3503], ["Si", 0.7474, 0.0026, 0.3539], ["Si", 0.7511, 0.5002, 0.3503], ["Ge", 0.9933, 0.2513, 0.3536], ["Ge", 0.0018, 0.7519, 0.3521], ["Ge", 0.5062, 0.2541, 0.3545], ["Ge", 0.5058, 0.7551, 0.3516], ["Ge", 0.1264, 0.1236, 0.3073], ["Ge", 0.3736, 0.3764, 0.3073], ["Ge", 0.1264, 0.6236, 0.3073], ["Ge", 0.3736, 0.8764, 0.3073], ["Ge", 0.6264, 0.1236, 0.3073], ["Ge", 0.8736, 0.3764, 0.3073], ["Ge", 0.6264, 0.6236, 0.3073], ["Ge", 0.8736, 0.8764, 0.3073], ["Ge", 0.0014, 0.9986, 0.2624], ["Ge", 0.2486, 0.2514, 0.2624], ["Ge", 0.0014, 0.4986, 0.2624], ["Ge", 0.2486, 0.7514, 0.2624], ["Ge", 0.5014, 0.9986, 0.2624], ["Ge", 0.7486, 0.2514, 0.2624], ["Ge", 0.5014, 0.4986, 0.2624], ["Ge", 0.7486, 0.7514, 0.2624], ["Ge", 0.3736, 0.1236, 0.2185], ["Ge", 0.3736, 0.6236, 0.2185], ["Ge", 0.8736, 0.1236, 0.2185], ["Ge", 0.8736, 0.6236, 0.2185], ["Si", 0.1264, 0.3764, 0.2185], ["Si", 0.1264, 0.8764, 0.2185], ["Si", 0.6264, 0.3764, 0.2185], ["Si", 0.6264, 0.8764, 0.2185], ["Si", 0.2486, 0.9986, 0.1756], ["Si", 0.2486, 0.4986, 0.1756], ["Si", 0.7486, 0.9986, 0.1756], ["Si", 0.7486, 0.4986, 0.1756], ["Ge", 0.0014, 0.2514, 0.1756], ["Ge", 0.0014, 0.7514, 0.1756], ["Ge", 0.5014, 0.2514, 0.1756], ["Ge", 0.5014, 0.7514, 0.1756], ["Ge", 0.1264, 0.1236, 0.1317], ["Ge", 0.3736, 0.3764, 0.1317], ["Ge", 0.1264, 0.6236, 0.1317], ["Ge", 0.3736, 0.8764, 0.1317], ["Ge", 0.6264, 0.1236, 0.1317], ["Ge", 0.8736, 0.3764, 0.1317], ["Ge", 0.6264, 0.6236, 0.1317], ["Ge", 0.8736, 0.8764, 0.1317], ["Ge", 0.9968, 0.9988, 0.0866], ["Ge", 0.2536, 0.252, 0.086], ["Ge", 0.0004, 0.4974, 0.0857], ["Ge", 0.2508, 0.7519, 0.0876], ["Ge", 0.5016, 0.9939, 0.0853], ["Ge", 0.7506, 0.2502, 0.0869], ["Ge", 0.4991, 0.4969, 0.0869], ["Ge", 0.7534, 0.7475, 0.0837], ["Ge", 0.3737, 0.1197, 0.0413], ["Ge", 0.3777, 0.6289, 0.0434], ["Ge", 0.8699, 0.1228, 0.0412], ["Ge", 0.8727, 0.6109, 0.0372], ["Si", 0.1324, 0.3813, 0.0424], ["Si", 0.12, 0.8696, 0.0449], ["Si", 0.6214, 0.3685, 0.0443], ["Si", 0.6282, 0.8732, 0.0393], ["Si", 0.2218, 0.0104, 0.006], ["Si", 0.237, 0.5285, 0.0025], ["Si", 0.7312, 0.0149, 0.998], ["Si", 0.7217, 0.4973, 0.9995], ["Ge", 0.0248, 0.2319, 0.0018], ["Ge", 0.0214, 0.729, 0.9962], ["Ge", 0.5247, 0.2237, 0.9974], ["Ge", 0.5257, 0.7207, 0.9948], ["O", 0.784, 0.2482, 0.5963], ["O", 0.346, 0.2963, 0.8547], ["O", 0.936, 0.3533, 0.8773], ["O", 0.7131, 0.7132, 0.8228], ["O", 0.5696, 0.033, 0.8124], ["Hf", 0.6266, 0.3289, 0.7272], ["O", 0.253, 0.6619, 0.4809], ["O", 0.0295, 0.6575, 0.857], ["O", 0.1019, 0.3343, 0.8111], ["O", 0.161, 0.0244, 0.5366], ["O", 0.0044, 0.5266, 0.7824], ["Hf", 0.501, 0.0596, 0.5511], ["O", 0.3026, 0.6453, 0.7099], ["Hf", 0.1898, 0.9519, 0.754], ["O", 0.7094, 0.5155, 0.7313], ["O", 0.8965, 0.4586, 0.6642], ["Hf", 0.5905, 0.6133, 0.6939], ["O", 0.1385, 0.7923, 0.5381], ["O", 0.4926, 0.6399, 0.6439], ["Hf", 0.6499, 0.5711, 0.7917], ["O", 0.5108, 0.8396, 0.8555], ["O", 0.1211, 0.886, 0.7023], ["O", 0.8292, 0.9516, 0.6308], ["Hf", 0.2056, 0.2352, 0.6303], ["Ga", 0.0874, 0.3016, 0.8977], ["O", 0.9816, 0.8816, 0.8126], ["Hf", 0.518, 0.514, 0.5348], ["O", 0.1086, 0.548, 0.5647], ["O", 0.9998, 0.7794, 0.9431], ["O", 0.2704, 0.9588, 0.9621], ["O", 0.4925, 0.448, 0.698], ["O", 0.8027, 0.9459, 0.9619], ["O", 0.8858, 0.9676, 0.714], ["Hf", 0.4084, 0.9747, 0.8273], ["O", 0.7214, 0.1719, 0.7507], ["Ga", 0.4834, 0.2887, 0.606], ["O", 0.9709, 0.1636, 0.6897], ["Ga", 0.7429, 0.6915, 0.5462], ["O", 0.5092, 0.0404, 0.4903], ["O", 0.0648, 0.3432, 0.6354], ["O", 0.4367, 0.4941, 0.8834], ["Ga", 0.7479, 0.3717, 0.5578], ["Hf", 0.3077, 0.4617, 0.6814], ["O", 0.9071, 0.3784, 0.4634], ["O", 0.5535, 0.9064, 0.6339], ["O", 0.2701, 0.6938, 0.8908], ["O", 0.3036, 0.3289, 0.774], ["O", 0.4783, 0.4487, 0.4794], ["Hf", 0.4337, 0.0064, 0.6694], ["Ga", 0.3048, 0.3228, 0.5358], ["O", 0.7179, 0.7559, 0.6847], ["Hf", 0.3498, 0.691, 0.7681], ["O", 0.1683, 0.7611, 0.7739], ["O", 0.0032, 0.5896, 0.483], ["Hf", 0.21, 0.9203, 0.5831], ["Hf", 0.9153, 0.3682, 0.8124], ["O", 0.6662, 0.0436, 0.563], ["O", 0.2265, 0.2828, 0.487], ["O", 0.4893, 0.7303, 0.9414], ["Hf", 0.109, 0.611, 0.9078], ["O", 0.6048, 0.6391, 0.4569], ["O", 0.8869, 0.176, 0.8145], ["O", 0.5828, 0.3962, 0.5808], ["O", 0.9039, 0.6798, 0.557], ["O", 0.1515, 0.6337, 0.9808], ["Ga", 0.2258, 0.2249, 0.8215], ["O", 0.552, 0.4113, 0.7873], ["O", 0.972, 0.5416, 0.9386], ["Hf", 0.4597, 0.7725, 0.6052], ["O", 0.9749, 0.1204, 0.6156], ["Hf", 0.4368, 0.6814, 0.8851], ["Hf", 0.972, 0.8116, 0.5165], ["Ga", 0.9032, 0.9007, 0.9208], ["Ga", 0.337, 0.2012, 0.737], ["Ga", 0.6124, 0.0516, 0.7553], ["O", 0.9094, 0.3296, 0.7493], ["O", 0.2981, 0.0494, 0.7149], ["O", 0.9242, 0.1639, 0.5269], ["Ga", 0.8047, 0.8322, 0.7295], ["O", 0.178, 0.2615, 0.5659], ["O", 0.1744, 0.444, 0.8964], ["O", 0.2245, 0.0626, 0.6255], ["O", 0.8999, 0.4382, 0.5734], ["O", 0.8177, 0.9389, 0.8702], ["O", 0.6576, 0.7572, 0.5884], ["Ga", 0.706, 0.8493, 0.6348], ["O", 0.0265, 0.9947, 0.9014], ["O", 0.635, 0.6062, 0.9873], ["O", 0.698, 0.5379, 0.5349], ["O", 0.4724, 0.6198, 0.8193], ["O", 0.342, 0.8539, 0.6565], ["O", 0.3122, 0.4669, 0.9663], ["O", 0.8959, 0.7018, 0.7473], ["Ga", 0.1592, 0.4396, 0.772], ["Hf", 0.8389, 0.0769, 0.5735], ["Hf", 0.8827, 0.2786, 0.6483], ["O", 0.2735, 0.544, 0.7945], ["O", 0.9134, 0.9295, 0.5517], ["O", 0.338, 0.4755, 0.5456], ["Hf", 0.1936, 0.0554, 0.9163], ["O", 0.0589, 0.0663, 0.7746], ["O", 0.4476, 0.6725, 0.549], ["Hf", 0.0148, 0.7141, 0.7996], ["O", 0.528, 0.6749, 0.7456], ["O", 0.5441, 0.9708, 0.7138], ["O", 0.7806, 0.7666, 0.4942], ["O", 0.9893, 0.2781, 0.9494], ["O", 0.0238, 0.645, 0.6716], ["Hf", 0.4058, 0.4386, 0.8201], ["O", 0.2731, 0.7384, 0.5981], ["O", 0.3535, 0.8706, 0.7809], ["O", 0.7732, 0.4682, 0.8162], ["O", 0.3436, 0.3595, 0.6245], ["O", 0.3736, 0.8654, 0.4583], ["O", 0.209, 0.5561, 0.6413], ["O", 0.4998, 0.2033, 0.7324], ["O", 0.756, 0.4136, 0.9603], ["O", 0.4299, 0.2267, 0.5515], ["O", 0.4781, 0.1395, 0.6279], ["Hf", 0.0924, 0.1689, 0.5191], ["O", 0.2637, 0.2833, 0.6912], ["Hf", 0.976, 0.0393, 0.8392], ["O", 0.0866, 0.8605, 0.6258], ["Hf", 0.1933, 0.7443, 0.6626], ["O", 0.1047, 0.1264, 0.4532], ["Hf", 0.6827, 0.8795, 0.8325], ["O", 0.2968, 0.0962, 0.7943], ["O", 0.7236, 0.9126, 0.7721], ["O", 0.1146, 0.1574, 0.861], ["O", 0.3923, 0.9283, 0.5701], ["O", 0.4748, 0.2753, 0.9488], ["Ga", 0.9652, 0.5374, 0.5351], ["Hf", 0.9527, 0.5377, 0.718], ["O", 0.7109, 0.2996, 0.5056], ["Hf", 0.3503, 0.3624, 0.9175], ["Hf", 0.0373, 0.5145, 0.624], ["Ga", 0.8907, 0.4086, 0.9302], ["O", 0.7271, 0.2935, 0.6791], ["O", 0.225, 0.2286, 0.9264], ["O", 0.3082, 0.0007, 0.8761], ["O", 0.1307, 0.4708, 0.7167], ["Hf", 0.9018, 0.1462, 0.7474], ["O", 0.6344, 0.1131, 0.9823], ["O", 0.1174, 0.1032, 0.9878], ["Hf", 0.2523, 0.6435, 0.5428], ["Hf", 0.9866, 0.9868, 0.6599], ["O", 0.9717, 0.903, 0.4639]]}, "definitions": "The barrier for holes is the channel's valence edge less the insulator's, and that for electrons is the insulator's conduction edge less the channel's. By our own rule, the glass's valence edge passes over one filled level for every 20 anions, which in oxides usually puts it 0.2 to 0.7 eV under the highest, and with nitrogen can put it further. Its conduction edge passes over up to as many empty levels that are spread over fewer than ten atoms.", "run_times": ["r²SCAN and HSE06 on the channel's crystal in our DFT code (8 atoms): 227 s on 16 vCPUs (AMD EPYC).", "melt, quench and vibrations of the glass with PET-MAD, 6 runs (114 atoms): 1,248 to 3,515 s each on 4 vCPUs (AMD EPYC, Intel Xeon).", "r²SCAN relaxation of the glass in our DFT code, 6 runs (114 atoms): 141 to 385 s each on 16 vCPUs (AMD EPYC).", "levels of the glass in our DFT code, once with HSE06 and twice with dielectric-dependent PBE0, 6 runs (114 atoms): 635 to 1,113 s each on 16 vCPUs (AMD EPYC, Intel Xeon).", "melt and quench of the insulator on the channel with PET-MAD, 10 runs (235 atoms): 595 to 1,484 s each on 16 vCPUs (AMD EPYC, Intel Xeon).", "r²SCAN relaxation of the stack in our DFT code, 10 runs (235 atoms): 213 to 1,477 s each on 16 vCPUs (AMD EPYC, Intel Xeon)."]}